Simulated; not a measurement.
{"formula": "Al2S3", "space_group": "Cmc2_1", "property": "spin–orbit splittings at the band edges", "method": {"name": "r²SCAN with spin–orbit coupling", "program": "dft", "known_error": "In our tests on 11 semiconductors with no atom heavier than tellurium, r²SCAN's split-off energies were typically 5% under the measured ones (in Carrier and Wei, arXiv:cond-mat/0403409), while its gaps are usually too narrow, and its spin splittings have had only one test against measurement (Sakano et al., arXiv:1205.3005)."}, "notes": ["The bands, and so the gap, were made self-consistent with spin–orbit coupling, with no atom moved.", "Coordinates of k are in the reciprocal axes of the conventional cell.", "The remaining notes are on the crystal's structure and ground state.", "The gap in r²SCAN+rVV10 is typically 20 to 30% too narrow, by our tests."], "caution": "The crystal's structure or ground state is in some doubt; see the notes after the results.", "structure": {"cell": {"a": 3.592, "b": 18.601, "c": 5.858}, "sites": [["Al", "4a", 0, 0.1184, 0], ["Al", "4a", 0, 0.33, 0.0665], ["S", "4a", 0, 0.1134, 0.3766], ["S", "4a", 0, 0.2251, 0.8042], ["S", "4a", 0, 0.4322, 0.3374]], "relaxed_in": "r²SCAN+rVV10", "starting_structure": "a calculated one from the Alexandria database"}, "values": {"r²SCAN_gap_without_the_coupling_eV": 3.12, "r²SCAN_gap_with_the_coupling_eV": 3.11, "valence_top_at": "Γ", "conduction_bottom_at": "near k = (0.32, 0.99, 0)", "valence_spin_splitting_meV": 0, "valence_spin_splitting_coefficient_α_eV_Å": "under 0.05", "conduction_spin_splitting_meV": 0}, "measured": ["Measured on Al2S3 (P61): band gap 4.1 eV.", "Measured on Al2S3 (wurtzite): band gap 4.1 eV (298 K)."], "ground_state": {"method": "r²SCAN+rVV10", "program": "dft", "energy_above_hull_meV_per_atom": 15, "magnetic_order": "none"}, "notes_on_the_results": {"notes": ["Without the coupling, neither edge is a threefold level that lies clear of the other bands, so no split-off energy is given.", "Spins at the valence edge: the band's two branches lie within 1 meV of each other. Near Γ they have no splitting that is linear in k, or one with a coefficient under 0.05 eV Å. The fit gives about 0.048, which is too small to be resolved here.", "Spins at the conduction edge: the band's two branches lie within 1 meV of each other. The edge is a valley away from the k-points at which time reversal makes them meet, so it has no linear coefficient.", "The remaining notes are on the crystal's structure and ground state.", "The crystal lies 15 meV per atom above another structure of this formula, one from the Materials Project in space group I4_1/amd."]}, "run_times": {"this_property": ["r²SCAN single point, 2 runs (10 atoms): 6 s (60 k-points) and 13 s (240 k-points) on 4 vCPUs (AMD EPYC).", "r²SCAN single point with band energies, 4 runs (10 atoms, 60 k-points): from 7 s (bands at 6 k-points) to 15 s (bands at 63 k-points) on 4 vCPUs (AMD EPYC), summing to 39 s.", "r²SCAN+SOC single point with band energies (10 atoms, 60 k-points, with a search for the band edges over many further k-points): 15 s on 16 vCPUs (AMD EPYC).", "Together these used 7.9 vCPU-minutes."]}}